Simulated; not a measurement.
{"formula": "SrCa6Mg", "space_group": "Amm2", "property": "magnetic ground state among collinear orders", "method": {"name": "r²SCAN", "program": "dft", "known_error": "On metals with no moment on V to Ni or in an f shell in our tests, it told rightly whether a magnet has a net moment or is an antiferromagnet in 4 of 7, gave moments to 7 of 18 that have no magnetic order, and made weak magnets' moments several times too large. Its competing phases and elements may have used any of our builds. Put on one zero, their energies agreed within 0.13 meV per atom in nine of ten, but about one magnetic run in fifty ended in another state."}, "notes": ["The moments are spins alone, and a site's is that within a sphere whose radius is about 0.4 of its atom's shortest bond.", "A label such as Ca1 counts that element's sites, in the structure's order."], "caution": "Some of these results are doubtful; see the notes after them.", "structure": {"cell": {"a": 6.324, "b": 7.799, "c": 13.556}, "sites": [["Sr", "2a", 0, 0, 0], ["Ca", "2a", 0, 0, 0.493], ["Ca", "2b", 0.5, 0, 0.6571], ["Ca", "4d", 0, 0.2468, 0.2439], ["Ca", "4e", 0.5, 0.2449, 0.4067], ["Mg", "2b", 0.5, 0, 0.1641]], "relaxed_in": "r²SCAN", "starting_structure": "a calculated one from the Alexandria database"}, "values": {"magnetic_order": "ferromagnetic", "kind_of_order_is_decided_in_this_method": false, "net_moment_μB_per_formula_unit": 0.42, "magnetisation_T": 0.015, "site_moments_μB": {"Ca1": 0.06, "Ca3": 0.04, "Ca4": 0.04, "Mg": 0.16}, "spin_polarisation_at_fermi_level_percent": -24, "list_of_orders": [{"order": "parallel spins", "energy_meV_per_magnetic_atom": 0}, {"order": "no moments", "energy_meV_per_magnetic_atom": 125}]}, "ground_state": {"method": "r²SCAN", "program": "dft", "energy_above_hull_meV_per_atom": 47}, "notes_on_the_results": {"notes": ["A rougher run with slight opposed spins ended close enough in energy to parallel spins that those may not be the lowest, so the kind of order isn't decided.", "By their coarse meshes of k-points, the list's energies can be several meV off.", "The polarisation is averaged over about 0.1 eV, and is negative since it favours the minority spin.", "DFT often gives a metal weak moments that the real one lacks, so this one's may not be real.", "This is the lowest state found from eight collinear starts. The list's distances and energies, per Mg, are from rougher runs with fewer k-points, on the structure relaxed from parallel spins. With the two compared states relaxed and with the full k-points, the best other state lies 114 meV per Mg higher. One rougher run, whose opposed spins are slight within the atomic spheres, ended 34 meV per Mg above parallel spins, and isn't counted among the other states. So parallel spins may lead by less or not at all."]}}